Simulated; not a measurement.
{"formula": "Y2PdAg6", "space_group": "C2/m", "property": "orbital make-up of the electronic states", "method": {"name": "r²SCAN, with Löwdin's projections of the states", "program": "our DFT code", "known_error": "In our tests on 61 crystals, our DFT code and VASP agreed within 0.05 eV on a centre and 1 point on a share nine times in ten, but another choice of orbitals often changes a share by 10 to 60% of itself, and typically moves a centre by 0.1 eV, or by 0.3 for an early metal's d and 0.7 for a metal's p."}, "notes": ["Our DFT code projects the states on free atoms' orbitals, made orthogonal by Löwdin's method, and our own script averages over energy, so counts and shares are approximate.", "A shell's centre is the mean energy of the middle 80% of its filled states, over all its element's atoms, and its marks are the means around their 10% and 90% points. Its count includes its share of the bonds, so a formally empty shell has one too.", "Energies are from the Fermi level, and states are counted down to −12 eV, or −17 for Y 4d. A shell may have gaps between its marks, so its centre is a mean and needn't be a level. Weight in a distant band can pull a mark far out, and the centre too.", "Densities of states are of both spins, and are converged to about 5%, except beside narrow peaks and in dips. Those at the Fermi level are averaged over about 0.1 eV, so beside a steep edge they take in its tail.", "The d shell of Y is wide enough to take in part of the neighbours' states, so its weight in the filled states and at the Fermi level can be too high."], "caution": "Some of these results are doubtful; see the notes after them.", "values": {"filled_shells": {"Y 4d": {"electrons_per_atom": 2.2, "centre_eV": -2.57, "lower_mark_eV": -5.7, "upper_mark_eV": -0.3}, "Pd 4d": {"electrons_per_atom": 9.4, "centre_eV": -3.41, "lower_mark_eV": -4.9, "upper_mark_eV": -2.6}, "Ag 4d": {"electrons_per_atom": 9.8, "centre_eV": -5.06, "lower_mark_eV": -6.1, "upper_mark_eV": -3.9}}, "states_at_the_fermi_level_per_eV_per_atom": 0.38, "mean_states_per_eV_per_atom_in_ranges_from_the_fermi_level": {"−1.5 to 0 eV": 0.34, "−0.3 to 0 eV": 0.38, "0 to 0.3 eV": 0.39, "0 to 1.5 eV": 0.45}, "shares_at_the_fermi_level_percent": {"Y 4d": 42, "Ag 4d": 7, "Pd 4d": 4, "the rest": 47}, "states_at_the_fermi_level_per_eV_per_atom_of_its_element": {"Y 4d": 0.72, "Pd 4d": 0.14, "Ag 4d": 0.038}}, "structure": {"cell": {"a": 13.581, "b": 3.99, "c": 6.966, "beta": 112.17}, "sites": [["Y", "4i", 0.4413, 0, 0.6889], ["Pd", "2a", 0, 0, 0], ["Ag", "4i", 0.1109, 0, 0.6738], ["Ag", "4i", 0.2307, 0, 0.3226], ["Ag", "4i", 0.3293, 0, 0.0015]], "relaxed_in": "r²SCAN", "starting_structure": "a calculated one from the Alexandria database"}, "ground_state": {"method": "r²SCAN", "program": "our DFT code", "energy_above_hull_meV_per_atom": 68, "magnetic_order": "none"}, "notes_on_the_results": {"notes": ["Within 1.5 eV of the Fermi level the density of states, per eV and atom and averaged over about 0.1 eV, is highest (0.60) at the upper end of that range. Within 1.5 eV of the Fermi level it is lowest (0.28) at −1.45 eV.", "The rest of the states lies in shells that aren't named, such as most elements' outer s, or in no orbital, as between the atoms. At the Fermi level it is so large that the named shells are a poor description. Most metals' empty p shells aren't projected on, so their neighbours' counts and shares take in part of that weight."]}, "run_times": {"this_property": ["Our DFT code, r²SCAN single point with density of states (9 atoms, 486 k-points, 2,890-point k-mesh for the density of states): 75 s on 16 vCPUs (Intel Xeon)."]}}